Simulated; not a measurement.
{"formula": "PaSeSBr", "space_group": "P3m1", "property": "effective masses", "method": {"name": "r²SCAN+rVV10 without spin–orbit coupling or phonons, as the bare bands' conductivity masses, averaged over each edge's carriers at 300 K", "program": "The DFT code and BoltzTraP2 26.3.1"}, "notes": ["A carrier's mass is the harmonic mean over directions.", "The distance to the next band is the least at one k-point, among the states within 0.1 eV of the edge.", "In reality an actinide's 5f bands are much changed by spin–orbit coupling and by correlation, which are left out, so the figures for any edge that is made of them are only a rough guide.", "Coordinates of k are in the reciprocal axes of the conventional cell.", "The remaining notes are on the crystal's structure and ground state.", "Few compounds of Pa have been made, so a missing competing phase is likelier than usual.", "The gap in r²SCAN+rVV10 is typically 20 to 30% too narrow, by our tests.", "With spin–orbit coupling a gap in r²SCAN+rVV10 is usually too narrow, so it needn't be nearer the real one than the gap without."], "caution": "Some of these results are doubtful; see the notes after them.", "values": {"electron_mass_mₑ": 11, "electron_masses_by_direction_mₑ": {"in the ab plane": 9.4, "along c": 19}, "electron_density_of_states_mass_mₑ": 23, "effective_density_of_conduction_states_at_300_K_per_cm3": 2.8e+21, "conduction_bottom_at": "near k = (0.44, 0.11, 0.5)", "distance_to_the_next_conduction_band_eV": 0.0, "hole_mass_mₑ": 1.7, "hole_masses_by_direction_mₑ": {"in the ab plane": 1.8, "along c": 1.6}, "hole_density_of_states_mass_mₑ": 5.1, "effective_density_of_valence_states_at_300_K_per_cm3": 2.9e+20, "valence_top_at": "near k = (0.38, 0, 0.39)", "distance_to_the_next_valence_band_eV": 0.49}, "structure": {"cell": {"a": 4.428, "c": 6.871}, "sites": [["Pa", "1a", 0, 0, 0], ["Se", "1b", "1/3", "2/3", 0.2014], ["S", "1c", "2/3", "1/3", 0.8991], ["Br", "1a", 0, 0, 0.5997]], "relaxed_in": "r²SCAN+rVV10", "starting_structure": "a calculated one from the Alexandria database"}, "ground_state": {"method": "r²SCAN+rVV10", "program": "dft", "energy_above_hull_meV_per_atom": 104, "magnetic_order": "none"}, "notes_on_the_results": {"notes": ["HSE06 puts the conduction bottom at L, so the electrons' masses may differ from these."], "on_the_method": {"known_error": "We have no test on bands as narrow as its electrons', whose masses depend strongly on the functional, and whose real carriers often hop as small polarons."}}, "run_times": {"this_property": ["r²SCAN+rVV10 single point with band energies, 6 runs (4 atoms, 100 k-points): from 8 s (bands at 1 k-point) to 27 s (bands at 320 k-points) on 4 vCPUs (Intel Xeon), summing to 1.8 min.", "BoltzTraP2, band interpolation and Boltzmann transport (4 atoms, 7 bands, 544 irreducible k-points): 9 s on 4 vCPUs (Intel Xeon).", "Together these used 7.7 vCPU-minutes."]}}